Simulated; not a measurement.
{"formula": "VMoP2", "space_group": "P-3m1", "property": "orbital make-up of the electronic states", "method": {"name": "r²SCAN, with Löwdin's projections of the states", "program": "our DFT code", "known_error": "In our tests on 61 crystals, our DFT code and VASP agreed within 0.05 eV on a centre and 1 point on a share nine times in ten, but another choice of orbitals often changes a share by 10 to 60% of itself, and typically moves a centre by 0.1 eV, or by 0.3 for an early metal's d and 0.7 for a metal's p."}, "notes": ["Our DFT code projects the states on free atoms' orbitals, made orthogonal by Löwdin's method, and our own script averages over energy, so counts and shares are approximate.", "A shell's centre is the mean energy of the middle 80% of its filled states, over all its element's atoms, and its marks are the means around their 10% and 90% points. Its count includes its share of the bonds, so a formally empty shell has one too.", "Energies are from the Fermi level, and states are counted down to −17 eV. A shell may have gaps between its marks, so its centre is a mean and needn't be a level. Weight in a distant band can pull a mark far out, and the centre too.", "Densities of states are of both spins, and are converged to about 5%, except beside narrow peaks and in dips. Those at the Fermi level are averaged over about 0.1 eV, so beside a steep edge they take in its tail.", "The rest of the states lies in shells that aren't named, such as most elements' outer s, or in no orbital, as between the atoms. Most metals' empty p shells aren't projected on, so their neighbours' counts and shares take in part of that weight."], "values": {"filled_shells": {"V 3d": {"electrons_per_atom": 4.1, "centre_eV": -2.37, "lower_mark_eV": -6.3, "upper_mark_eV": -0.5}, "Mo 4d": {"electrons_per_atom": 5.5, "centre_eV": -3.28, "lower_mark_eV": -7.8, "upper_mark_eV": -0.7}, "P 3p": {"electrons_per_atom": 3.5, "centre_eV": -4.59, "lower_mark_eV": -6.7, "upper_mark_eV": -2.2}}, "states_at_the_fermi_level_per_eV_per_atom": 0.45, "mean_states_per_eV_per_atom_in_ranges_from_the_fermi_level": {"−1.5 to 0 eV": 0.66, "−0.3 to 0 eV": 0.4, "0 to 0.3 eV": 0.44, "0 to 1.5 eV": 0.55}, "shares_at_the_fermi_level_percent": {"V 3d": 55, "Mo 4d": 33, "P 3p": 7, "the rest": 5}, "states_at_the_fermi_level_per_eV_per_atom_of_its_element": {"V 3d": 0.99, "Mo 4d": 0.59, "P 3p": 0.067}}, "structure": {"cell": {"a": 3.175, "c": 6.326}, "sites": [["V", "1a", 0, 0, 0], ["Mo", "1b", 0, 0, 0.5], ["P", "2d", "1/3", "2/3", 0.2409]], "relaxed_in": "r²SCAN", "starting_structure": "a calculated one from the Alexandria database"}, "ground_state": {"method": "r²SCAN", "program": "our DFT code", "energy_above_hull_meV_per_atom": 25, "magnetic_order": "none"}, "notes_on_the_results": {"notes": ["Within 1.5 eV of the Fermi level the density of states, per eV and atom and averaged over about 0.1 eV, is highest (1.08) at −1.25 eV. It stays above half of that from −1.68 to −0.68 eV, which reaches beyond those 1.5 eV. Within 1.5 eV of the Fermi level it is lowest (0.38) at −0.15 eV.", "The remaining notes are on the crystal's structure and ground state.", "The crystal lies 25 meV per atom above another structure of this formula, one from our own calculations in space group P6_3/mmc."]}, "run_times": {"this_property": ["Our DFT code, r²SCAN single point with density of states (4 atoms, 1,014 k-points, 6,336-point k-mesh for the density of states): 20 s on 4 vCPUs (AMD EPYC)."]}}